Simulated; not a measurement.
{"material": "SrTiO₃/CaHf₀.₇₅Ti₀.₂₅O₃ on SrTiO₃(001)", "family": "junctions of perovskite oxides", "design": {"substrate": "SrTiO3", "face": "001", "first": "SrTiO3", "second": "CaHf0.75Ti0.25O3"}, "junction": "SrTiO₃/CaHf₀.₇₅Ti₀.₂₅O₃ on SrTiO₃(001)", "structure": "perovskite", "substrate": "SrTiO₃", "face": "(001)", "method": {"program": "dft", "version": "0.2.0 for most permittivities and relaxations of superlattices", "settings": "PAW at 520 eV. Each layer is relaxed in r²SCAN as a strained bulk crystal. Its band edges are those of a dielectric-dependent hybrid, which is PBE0 with its share of exact exchange set once to the inverse of the layer's electronic permittivity in r²SCAN. r²SCAN adds the shifts from a finer k-mesh and from spin–orbit coupling. The potentials at the atoms of an r²SCAN superlattice line up the two layers, whose middles are held while the interfaces relax, and the barriers are the mean of its two interfaces'."}, "check_against_measurements": {"summary": "The barrier for holes was compared with five measured junctions (Schafranek et al., 2011; Treske et al., 2015; Baniecki et al., 2017; Kim et al., 2019; Hoffmann et al., 2026), which are too few for a verdict. Two of the five are photoemission values that their authors think 0.3 and 0.4 eV too small, and two more junctions were left out since laboratories disagree. Its mean error was 0.58 eV in a value, more than the measured values' mean size of 0.34 eV, and 0.43 eV in a change between two junctions, which beats predicting no change (0.73 eV) only through one of the five. Two barriers calculated as 1.1 eV were measured as 0.16 and 0.30 eV, and one calculated as −0.54 eV as 0.15 eV. HSE06, which hadn't been chosen beforehand, did better on the same five, with 0.37 eV in a value and 0.16 eV in a change. The barrier for electrons did worse than predicting no change, with a mean error of 1.2 eV on six junctions, whose values were derived from valence offsets and gaps, or from tunnelling fits that their authors call underestimates (Kim et al., 2017 and 2019; Cho et al., 2021). Alloys and the gaps are unchecked.", "properties": {"barrier for holes": {"bar": "missed, with too few cases, an error in a change of 0.43 eV, against a bar of 0.35 and 0.73 for predicting no change, and an error in a value of 0.58 eV, against a bar of 0.17", "least_change_taken_as_resolved": "0.75 eV"}}, "failed": {"barrier for electrons": "an error in a change of 0.83 eV, against a bar of 0.13 and 0.27 for predicting no change"}}, "warnings": "An alloy is one small ordered cell, the interfaces are undoped, and the atoms don't vibrate. Whether a layer could be grown, or would relax its strain, separate or take another structure, is untested. Each bulk layer keeps a centre of inversion, so a ferroelectric is calculated unpolarised. The superlattice's free planes can polarise. In five junctions with a titanate, barring their moves in the plane changed the r²SCAN line-up by up to 0.05 eV. Relaxed in the DFT code's r²SCAN, eleven alloys' lattice constants lay from 0.1% below to 0.8% above the interpolated ones, so an alloy's strains can be out by that much. Two B cations in equal amounts are in rock-salt order, whose gap may be far from a random alloy's. The layers share an AO plane at one interface and a BO₂ plane at the other, and the barriers are the mean of the two. Those planes leave no charge even where the cations' valences differ, so any electron gas is left out.", "definitions": "The barrier for electrons is the second layer's conduction edge less the first's, and that for holes is the first's valence edge less the second's. Of the four methods, the last is the result, and the only one that the check against measurements speaks of. The substrate only sets the lattice in the plane. Strain is positive under tension, against a lattice that in an alloy is interpolated linearly between calculated ones.", "barriers_from_the_first_layer_into_the_second_eV": {"r²SCAN": {"electrons": 0.83, "holes": 0.264}, "HSE06": {"electrons": 0.926, "holes": 0.3}, "dielectric-dependent hybrid": {"electrons": 1.095, "holes": 0.569}, "that hybrid with spin–orbit coupling": {"electrons": 1.101, "holes": 0.55}}, "calculated_alignment": "straddling (type I)", "layers": [{"material": "SrTiO₃", "is_an_ordered_model_of_an_alloy": false, "strains_along_the_cell_vectors_in_the_plane_percent": [0.0, 0.0], "principal_strains_in_the_plane_percent": [0.0, 0.0], "strain_along_the_growth_percent": -0.07, "mean_bonds_A": {"Ti–O": 1.955}, "mean_B_O_B_angles_degrees": {"in the plane": 174.8, "across the plane": 172.7}, "electronic_permittivity_r2scan": 5.65, "share_of_exact_exchange": 0.177, "orbitals_of_the_edges_r2scan": {"valence": {"O 2p": 0.995, "Ti 3d": 0.005}, "conduction": {"Ti 3d": 1.0}}, "gap_eV": {"r²SCAN": 2.306, "HSE06": 3.384, "dielectric-dependent hybrid": 3.457, "that hybrid with spin–orbit coupling": 3.447}, "structure_before_relaxing_A": {"symbols": ["O", "O", "O", "O", "O", "O", "O", "O", "O", "O", "O", "O", "Ti", "Ti", "Ti", "Ti", "Sr", "Sr", "Sr", "Sr"], "cell": [[5.524, 0.0, 0.0], [0.0, 5.524, 0.0], [0.0, 0.0, 7.812]], "positions": [[1.2429, 1.5191, -0.195303], [4.0049, 1.2429, 0.195303], [1.5191, 4.2811, -0.195303], [4.2811, 4.0049, 0.195303], [0.276196, 0.0, 1.953], [2.485804, 2.762, 1.953], [1.2429, 1.5191, 4.101303], [4.0049, 1.2429, 3.710697], [1.5191, 4.2811, 4.101303], [4.2811, 4.0049, 3.710697], [-0.276196, 0.0, 5.859], [3.038196, 2.762, 5.859], [0.0, 0.0, 0.0], [2.762, 2.762, 0.0], [0.0, 0.0, 3.906], [2.762, 2.762, 3.906], [2.762, 0.0, 1.953], [0.0, 2.762, 1.953], [2.762, 0.0, 5.859], [0.0, 2.762, 5.859]]}, "structure_after_relaxing_A": {"symbols": ["O", "O", "O", "O", "O", "O", "O", "O", "O", "O", "O", "O", "Ti", "Ti", "Ti", "Ti", "Sr", "Sr", "Sr", "Sr"], "cell": [[5.524, 0.0, 0.0], [0.0, 5.524, 0.0], [0.0, 0.0, 7.806598]], "positions": [[1.380011, 1.382032, 7.718395], [4.142011, 1.379968, 0.088204], [1.381989, 4.144032, 7.718395], [4.143989, 4.141968, 0.088204], [0.123908, 0.000296, 1.95165], [2.638092, 2.762296, 1.95165], [1.380011, 1.382032, 3.991503], [4.142011, 1.379968, 3.815095], [1.381989, 4.144032, 3.991503], [4.143989, 4.141968, 3.815095], [5.400092, -0.000296, 5.854949], [2.885908, 2.761704, 5.854949], [0.0, -0.0, -0.0], [2.762, 2.762, -0.0], [0.0, -0.0, 3.903299], [2.762, 2.762, 3.903299], [2.764419, -0.000317, 1.95165], [-0.002419, 2.761683, 1.95165], [2.759581, 0.000317, 5.854949], [0.002419, 2.762317, 5.854949]]}}, {"material": "CaHf₀.₇₅Ti₀.₂₅O₃", "is_an_ordered_model_of_an_alloy": true, "strains_along_the_cell_vectors_in_the_plane_percent": [-1.02, -1.02], "principal_strains_in_the_plane_percent": [-1.02, -1.02], "strain_along_the_growth_percent": 0.71, "mean_bonds_A": {"Hf–O": 2.067, "Ti–O": 1.976}, "mean_B_O_B_angles_degrees": {"in the plane": 147.6, "across the plane": 148.8}, "electronic_permittivity_r2scan": 4.42, "share_of_exact_exchange": 0.226, "orbitals_of_the_edges_r2scan": {"valence": {"O 2p": 0.982, "Hf 5p": 0.008, "Hf 4f": 0.009}, "conduction": {"O 2p": 0.036, "Hf 5d": 0.191, "Ti 3d": 0.768}}, "gap_eV": {"r²SCAN": 3.4, "HSE06": 4.61, "dielectric-dependent hybrid": 5.122, "that hybrid with spin–orbit coupling": 5.098}, "structure_before_relaxing_A": {"symbols": ["O", "O", "O", "O", "O", "O", "O", "O", "O", "O", "O", "O", "Hf", "Hf", "Hf", "Ti", "Ca", "Ca", "Ca", "Ca"], "cell": [[5.524, 0.0, 0.0], [0.0, 5.524, 0.0], [0.0, 0.0, 7.941767]], "positions": [[1.2429, 1.5191, -0.198537], [4.0049, 1.2429, 0.198537], [1.5191, 4.2811, -0.198537], [4.2811, 4.0049, 0.198537], [0.27621, 0.0, 1.985442], [2.48579, 2.762, 1.985442], [1.2429, 1.5191, 4.169421], [4.0049, 1.2429, 3.772346], [1.5191, 4.2811, 4.169421], [4.2811, 4.0049, 3.772346], [-0.27621, 0.0, 5.956325], [3.03821, 2.762, 5.956325], [0.0, 0.0, 0.0], [2.762, 2.762, 0.0], [0.0, 0.0, 3.970883], [2.762, 2.762, 3.970883], [2.762, 0.0, 1.985442], [0.0, 2.762, 1.985442], [2.762, 0.0, 5.956325], [0.0, 2.762, 5.956325]]}, "structure_after_relaxing_A": {"symbols": ["O", "O", "O", "O", "O", "O", "O", "O", "O", "O", "O", "O", "Hf", "Hf", "Hf", "Ti", "Ca", "Ca", "Ca", "Ca"], "cell": [[5.524, 0.0, 0.0], [0.0, 5.524, 0.0], [0.018406, 0.047281, 7.948883]], "positions": [[1.077961, 1.747733, 7.5164], [3.820465, 1.063615, 0.422955], [1.721941, 4.507666, 7.525928], [4.464445, 3.823547, 0.432483], [0.544626, 0.197242, 1.994607], [2.255604, 2.938629, 2.050505], [1.192339, 1.680673, 4.358507], [3.86634, 1.198287, 3.597893], [1.676066, 4.372993, 4.35099], [4.350067, 3.890608, 3.590376], [4.99778, -0.149961, 5.954276], [3.286802, 2.632652, 5.898378], [-0.0, 0.0, -0.0], [2.762, 2.762, -0.0], [0.009203, 0.02364, 3.974441], [2.771203, 2.78564, 3.974441], [2.817033, -0.247789, 2.052047], [-0.047938, 2.542535, 2.044706], [2.725373, 0.295069, 5.896836], [0.066344, 3.028746, 5.904177]]}}], "superlattice": {"thicknesses_A": {"CaHf₀.₇₅Ti₀.₂₅O₃": 21.9, "SrTiO₃": 25.4}, "atoms_held": [1, 3, 6, 8, 11, 14, 17, 20, 23, 26, 29, 31, 34, 36, 39, 42, 45, 48, 51, 53, 56, 59, 63, 66, 70, 73, 76, 79, 82, 85, 89, 92, 95, 98, 102, 105, 108, 111, 115, 118], "structure_before_relaxing_A": {"symbols": ["O", "O", "O", "O", "O", "O", "O", "O", "O", "O", "O", "O", "O", "O", "O", "O", "O", "O", "O", "O", "O", "O", "O", "O", "O", "O", "O", "O", "O", "O", "O", "O", "O", "Hf", "Hf", "Hf", "Hf", "Hf", "Hf", "Hf", "Hf", "Ti", "Ti", "Ti", "Ca", "Ca", "Ca", "Ca", "Ca", "Ca", "Ca", "Ca", "Ca", "Ca", "Ca", "O", "O", "O", "O", "O", "O", "O", "O", "O", "O", "O", "O", "O", "O", "O", "O", "O", "O", "O", "O", "O", "O", "O", "O", "O", "O", "O", "O", "O", "O", "O", "O", "O", "O", "O", "O", "O", "O", "O", "Ti", "Ti", "Ti", "Ti", "Ti", "Ti", "Ti", "Ti", "Ti", "Ti", "Ti", "Ti", "Ti", "Sr", "Sr", "Sr", "Sr", "Sr", "Sr", "Sr", "Sr", "Sr", "Sr", "Sr", "Sr", "Sr"], "cell": [[5.524, 0.0, 0.0], [0.0, 5.524, 0.0], [0.050616, 0.130023, 47.230872]], "positions": [[1.110172, 1.830475, 46.798389], [1.077961, 1.747733, 7.5164], [1.096367, 1.795014, 15.465283], [3.838871, 1.110896, 8.371838], [3.857277, 1.158177, 16.320721], [1.754152, 4.590408, 46.807917], [1.721941, 4.507666, 7.525928], [1.740347, 4.554947, 15.474811], [4.482851, 3.870828, 8.381366], [4.501257, 3.918109, 16.330249], [0.544626, 0.197242, 1.994607], [0.563032, 0.244523, 9.94349], [0.581438, 0.291804, 17.892373], [2.255604, 2.938629, 2.050505], [2.27401, 2.98591, 9.999388], [2.292416, 3.033191, 17.948271], [1.192339, 1.680673, 4.358507], [1.210745, 1.727954, 12.30739], [1.229151, 1.775235, 20.256273], [3.86634, 1.198287, 3.597893], [3.884746, 1.245568, 11.546776], [3.903152, 1.292849, 19.495659], [1.676066, 4.372993, 4.35099], [1.694472, 4.420274, 12.299873], [1.712878, 4.467555, 20.248756], [4.350067, 3.890608, 3.590376], [4.368473, 3.937889, 11.539259], [4.386879, 3.98517, 19.488142], [4.99778, 5.374039, 5.954276], [5.016186, 5.42132, 13.903159], [3.286802, 2.632652, 5.898378], [3.305208, 2.679933, 13.847261], [3.323614, 2.727214, 21.796144], [0.0, 0.0, 0.0], [0.018406, 0.047281, 7.948883], [0.036812, 0.094562, 15.897766], [2.780406, 2.809281, 7.948883], [2.798812, 2.856562, 15.897766], [0.009203, 0.02364, 3.974441], [0.027609, 0.070921, 11.923324], [0.046015, 0.118202, 19.872207], [2.771203, 2.78564, 3.974441], [2.789609, 2.832921, 11.923324], [2.808015, 2.880202, 19.872207], [2.817033, 5.276211, 2.052047], [2.835439, 5.323492, 10.00093], [2.853845, 5.370773, 17.949813], [5.476062, 2.542535, 2.044706], [5.494468, 2.589816, 9.993589], [5.512874, 2.637097, 17.942472], [2.725373, 0.295069, 5.896836], [2.743779, 0.34235, 13.845719], [0.066344, 3.028746, 5.904177], [0.08475, 3.076027, 13.85306], [0.103156, 3.123308, 21.801943], [1.430628, 1.512055, 23.722874], [1.430628, 1.512055, 31.529472], [1.430628, 1.512055, 39.33607], [4.192628, 1.509991, 23.899281], [4.192628, 1.509991, 31.705879], [4.192628, 1.509991, 39.512477], [4.142011, 1.379968, 0.088204], [1.432605, 4.274055, 23.722874], [1.432606, 4.274055, 31.529472], [1.432606, 4.274055, 39.33607], [4.194606, 4.271991, 23.899281], [4.194606, 4.271991, 31.705879], [4.194606, 4.271991, 39.512477], [4.143989, 4.141968, 0.088204], [0.174525, 0.130319, 25.762727], [0.174525, 0.130319, 33.569325], [0.174525, 0.130319, 41.375923], [2.688708, 2.892319, 25.762727], [2.688708, 2.892319, 33.569325], [2.688708, 2.892319, 41.375923], [1.430628, 1.512055, 27.80258], [1.430628, 1.512055, 35.609178], [1.430628, 1.512055, 43.415776], [4.192628, 1.509991, 27.626172], [4.192628, 1.509991, 35.43277], [4.192628, 1.509991, 43.239368], [1.432606, 4.274055, 27.80258], [1.432606, 4.274055, 35.609178], [1.432605, 4.274055, 43.415776], [4.194606, 4.271991, 27.626172], [4.194606, 4.271991, 35.43277], [4.194606, 4.271991, 43.239368], [5.450708, 0.129727, 21.859428], [5.450708, 0.129727, 29.666026], [5.450708, 0.129727, 37.472624], [5.450708, 0.129727, 45.279222], [2.936524, 2.891727, 29.666026], [2.936524, 2.891727, 37.472624], [2.936524, 2.891727, 45.279222], [0.050617, 0.130023, 23.811077], [0.050617, 0.130023, 31.617675], [0.050617, 0.130023, 39.424273], [2.812616, 2.892023, 23.811077], [2.812616, 2.892023, 31.617675], [2.812616, 2.892023, 39.424273], [2.762, 2.762, -0.0], [0.050617, 0.130023, 27.714376], [0.050617, 0.130023, 35.520974], [0.050617, 0.130023, 43.327572], [2.812616, 2.892023, 27.714376], [2.812616, 2.892023, 35.520974], [2.812616, 2.892023, 43.327572], [2.815035, 0.129706, 25.762727], [2.815035, 0.129706, 33.569325], [2.815035, 0.129706, 41.375923], [0.048198, 2.891706, 25.762727], [0.048198, 2.891706, 33.569325], [0.048198, 2.891706, 41.375923], [2.810197, 0.13034, 21.859428], [2.810197, 0.13034, 29.666026], [2.810197, 0.13034, 37.472624], [2.810197, 0.13034, 45.279222], [0.053036, 2.89234, 29.666026], [0.053036, 2.89234, 37.472624], [0.053036, 2.89234, 45.279222]]}, "structure_after_relaxing_A": {"symbols": ["O", "O", "O", "O", "O", "O", "O", "O", "O", "O", "O", "O", "O", "O", "O", "O", "O", "O", "O", "O", "O", "O", "O", "O", "O", "O", "O", "O", "O", "O", "O", "O", "O", "Hf", "Hf", "Hf", "Hf", "Hf", "Hf", "Hf", "Hf", "Ti", "Ti", "Ti", "Ca", "Ca", "Ca", "Ca", "Ca", "Ca", "Ca", "Ca", "Ca", "Ca", "Ca", "O", "O", "O", "O", "O", "O", "O", "O", "O", "O", "O", "O", "O", "O", "O", "O", "O", "O", "O", "O", "O", "O", "O", "O", "O", "O", "O", "O", "O", "O", "O", "O", "O", "O", "O", "O", "O", "O", "O", "Ti", "Ti", "Ti", "Ti", "Ti", "Ti", "Ti", "Ti", "Ti", "Ti", "Ti", "Ti", "Ti", "Sr", "Sr", "Sr", "Sr", "Sr", "Sr", "Sr", "Sr", "Sr", "Sr", "Sr", "Sr", "Sr"], "cell": [[5.524, 0.0, 0.0], [0.0, 5.524, 0.0], [0.050616, 0.130023, 47.230872]], "positions": [[1.206714, 1.832777, 47.061046], [1.077961, 1.747733, 7.5164], [1.103763, 1.787313, 15.443241], [3.838871, 1.110896, 8.371838], [3.845488, 1.15372, 16.319471], [1.746697, 4.510415, 47.082504], [1.721941, 4.507666, 7.525928], [1.733487, 4.552984, 15.485685], [4.482851, 3.870828, 8.381366], [4.500195, 3.919187, 16.343966], [0.498128, 0.181702, 2.03261], [0.563032, 0.244523, 9.94349], [0.562521, 0.332595, 17.896341], [2.312263, 2.892363, 2.035072], [2.27401, 2.98591, 9.999388], [2.296147, 3.00471, 17.943807], [1.190866, 1.665748, 4.371205], [1.210745, 1.727954, 12.30739], [1.163563, 1.848469, 20.259023], [3.838344, 1.166633, 3.60886], [3.884746, 1.245568, 11.546776], [3.8809, 1.314678, 19.56649], [1.666605, 4.350018, 4.340743], [1.694472, 4.420274, 12.299873], [1.715811, 4.500177, 20.108939], [4.35664, 3.863328, 3.593601], [4.368473, 3.937889, 11.539259], [4.355682, 4.023728, 19.534423], [4.983759, 5.360585, 5.965611], [5.016186, 5.42132, 13.903159], [3.292427, 2.628181, 5.896914], [3.305208, 2.679933, 13.847261], [3.176073, 2.883286, 21.852396], [0.007117, -0.020019, 0.057728], [0.018406, 0.047281, 7.948883], [0.030911, 0.104076, 15.902545], [2.780406, 2.809281, 7.948883], [2.798537, 2.856452, 15.890305], [-0.007316, 0.028199, 3.994368], [0.027609, 0.070921, 11.923324], [0.044486, 0.116412, 19.873726], [2.791667, 2.780738, 3.996033], [2.789609, 2.832921, 11.923324], [2.736572, 2.87724, 19.848885], [2.790359, 5.277115, 1.989142], [2.835439, 5.323492, 10.00093], [2.84016, 5.377423, 17.972461], [5.476143, 2.562554, 1.979153], [5.494468, 2.589816, 9.993589], [5.489807, 2.663501, 17.995701], [2.715239, 0.288583, 5.88595], [2.743779, 0.34235, 13.845719], [0.076347, 3.027974, 5.900085], [0.08475, 3.076027, 13.85306], [0.048682, 3.064074, 21.991458], [1.302301, 1.608406, 23.586242], [1.430628, 1.512055, 31.529472], [1.467516, 1.461452, 39.322068], [4.0995, 1.40436, 23.956433], [4.192628, 1.509991, 31.705879], [4.233246, 1.534149, 39.520709], [3.858066, 1.19072, 0.357128], [1.509094, 4.325971, 23.652158], [1.432606, 4.274055, 31.529472], [1.393846, 4.22664, 39.320484], [4.268154, 4.169395, 24.002607], [4.194606, 4.271991, 31.705879], [4.159984, 4.300347, 39.519574], [4.343354, 3.876402, 0.370915], [0.241723, 0.141549, 25.753854], [0.174525, 0.130319, 33.569325], [0.209866, 0.120465, 41.369054], [2.630897, 2.851399, 25.759311], [2.688708, 2.892319, 33.569325], [2.659839, 2.887448, 41.36803], [1.461761, 1.460625, 27.837077], [1.430628, 1.512055, 35.609178], [1.425248, 1.520233, 43.439445], [4.225517, 1.519472, 27.611396], [4.192628, 1.509991, 35.43277], [4.202135, 1.51771, 43.181466], [1.400031, 4.225728, 27.81257], [1.432606, 4.274055, 35.609178], [1.444513, 4.284512, 43.445789], [4.16591, 4.284663, 27.5909], [4.194606, 4.271991, 35.43277], [4.195093, 4.277571, 43.183981], [5.289317, -0.026681, 21.906809], [5.438254, 0.11582, 29.663363], [5.450708, 0.129727, 37.472624], [5.350371, 0.115057, 45.248573], [2.949093, 2.892193, 29.663686], [2.936524, 2.891727, 37.472624], [3.038623, 2.87204, 45.286635], [0.032136, 0.225904, 23.821067], [0.050617, 0.130023, 31.617675], [0.054372, 0.180107, 39.407783], [2.843948, 2.98521, 23.765181], [2.812616, 2.892023, 31.617675], [2.807139, 2.943277, 39.440252], [2.697263, 2.743474, 0.138443], [0.06699, 0.165187, 27.722122], [0.050617, 0.130023, 35.520974], [0.042471, 0.211349, 43.286743], [2.816206, 2.922623, 27.694752], [2.812616, 2.892023, 35.520974], [2.823615, 2.975029, 43.36683], [2.822547, 0.14866, 25.793778], [2.815035, 0.129706, 33.569325], [2.815377, 0.183014, 41.356541], [0.062202, 2.917874, 25.785111], [0.048198, 2.891706, 33.569325], [0.050399, 2.945996, 41.353911], [2.786289, 0.262561, 21.919677], [2.816491, 0.133891, 29.67455], [2.810197, 0.13034, 37.472624], [2.803058, 0.224044, 45.211163], [0.053975, 2.898884, 29.672567], [0.053036, 2.89234, 37.472624], [0.048261, 2.968551, 45.197239]]}}, "run_times": ["r²SCAN relaxation of a strained layer in the DFT code, 2 runs (20 atoms): 23 to 38 s each on 16 vCPUs (AMD EPYC).", "r²SCAN bands and permittivity of a strained layer in the DFT code (20 atoms): 263 s on 16 vCPUs (AMD EPYC).", "r²SCAN, HSE06, dielectric-dependent hybrid and spin–orbit levels of a strained layer in the DFT code, 2 runs (20 atoms): 81 to 286 s each on 16 vCPUs (AMD EPYC, Intel Xeon).", "r²SCAN relaxation of a strained layer in the DFT code, 2 runs (20 atoms): 55 to 128 s each on 16 vCPUs (Intel Xeon).", "r²SCAN bands and permittivity of a strained layer in the DFT code (20 atoms): 158 s on 16 vCPUs (Intel Xeon).", "r²SCAN relaxation of the superlattice (120 atoms): 440 s on 16 vCPUs (Intel Xeon)."]}